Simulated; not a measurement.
{"formula": "Ga5I4Br", "space_group": "I4", "property": "spin–orbit splittings at the band edges", "method": {"name": "r²SCAN with spin–orbit coupling", "program": "dft", "known_error": "In our tests on 11 semiconductors with no atom heavier than tellurium, r²SCAN's split-off energies were typically 5% under the measured ones (in Carrier and Wei, arXiv:cond-mat/0403409), while its gaps are usually too narrow, and its spin splittings have had only one test against measurement (Sakano et al., arXiv:1205.3005)."}, "notes": ["The bands, and so the gap, were made self-consistent with spin–orbit coupling, with no atom moved.", "Coordinates of k are in the reciprocal axes of the conventional cell.", "The remaining notes are on the crystal's structure and ground state.", "The gap of a halide in r²SCAN+rVV10 is typically 25 to 35% too narrow, by our tests."], "structure": {"cell": {"a": 10.177, "c": 6.463}, "sites": [["Ga", "2a", 0, 0, 0], ["Ga", "8c", 0.0969, 0.2901, 0.4937], ["I", "8c", 0.0933, 0.3039, 0.9975], ["Br", "2a", 0, 0, 0.4549]], "relaxed_in": "r²SCAN+rVV10", "starting_structure": "a calculated one from the Alexandria database"}, "values": {"r²SCAN_gap_without_the_coupling_eV": 1.52, "r²SCAN_gap_with_the_coupling_eV": 1.48, "valence_top_at": "zone-boundary point k = (0.5, 0, 0.5)", "conduction_bottom_at": "zone-boundary point k = (0.5, 0, 0.5)", "valence_spin_splitting_meV": 0, "valence_spin_splitting_coefficient_α_eV_Å": 0.05, "conduction_spin_splitting_meV": 0, "conduction_spin_splitting_coefficient_α_eV_Å": "under 0.05"}, "ground_state": {"method": "r²SCAN+rVV10", "program": "dft", "energy_above_hull_meV_per_atom": 120, "magnetic_order": "none"}, "notes_on_the_results": {"notes": ["Without the coupling, neither edge is a threefold level that lies clear of the other bands, so no split-off energy is given.", "Spins at the valence edge: the band's two branches lie within 1 meV of each other. Near the zone-boundary point k = (0.5, 0, 0.5) they part by 2αk, with a linear coefficient α of 0.05 eV Å across [0 2 1] and next to nothing along it. The spins circle round the point at right angles to k, in Rashba's pattern. Their component along any one axis makes up at most 56% of their squared length, with each direction of k weighted by its splitting squared. The points that are equivalent to it, or nearly, have other axes, and over them all the share is 37%. Rashba's pattern makes up 89% of the spins' squared length, with the same weights.", "Spins at the conduction edge: the band's two branches lie within 1 meV of each other. Near the zone-boundary point k = (0.5, 0, 0.5) they have no splitting that is linear in k, or one with a coefficient under 0.05 eV Å. The fit gives about 0.031, which is too small to be resolved here."]}, "run_times": {"this_property": ["r²SCAN single point, 2 runs (10 atoms): 11 s (32 k-points) and 23 s (108 k-points) on 4 vCPUs (Intel Xeon).", "r²SCAN single point with band energies, 2 runs (10 atoms, 32 k-points): 26 s (bands at 24 k-points) and 31 s (bands at 38 k-points) on 4 vCPUs (Intel Xeon).", "r²SCAN+SOC single point with band energies (10 atoms, 32 k-points, with a search for the band edges over many further k-points): 48 s on 16 vCPUs (Intel Xeon).", "Together these used 19 vCPU-minutes."]}}